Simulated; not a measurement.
{"title": "Selective deposition: binding and first reactions of HfI₄ [hafnium tetraiodide] on Cu₂O(100) with 5.6 bridging OH per nm² (a model of copper's native oxide)", "notation": "A star marks what is bound to the surface.", "series": [{"series": "Selective deposition: HfI₄ [hafnium tetraiodide] on each surface", "what_changes": "the surface"}, {"series": "Selective deposition: each precursor on Cu₂O(100) with 5.6 bridging OH per nm² (a model of copper's native oxide)", "what_changes": "the precursor"}], "method": {"slab": "The slab was cut from the bulk crystal, with 4 planes of Cu, and an H on each outer O of both sides, so that every Cu is Cu(I) with two bonds. The whole slab was relaxed, and its lower half then held. Three anneals of 1.5 ps from 550 K in r²SCAN+rVV10 found no lower form. For this record DFT relaxed all but the 56 held atoms of the slab's 120 (Cu₆₄H₁₆O₄₀), in a periodic cell of 11.96 by 11.96 Å at 90° (1.43 nm²) that is 27.5 Å high.", "dft": "Plane-wave PAW DFT, with a cutoff of 540 eV (around which the plane waves fade out), the Γ point alone, Gaussian smearing of 0.01 eV and a dipole correction. Each gas is one molecule in a box, at the same cutoff. Structures were converged on r²SCAN+rVV10's own forces, to 0.03 eV/Å unless a doubt says otherwise, by our optimiser, in which a learned potential only chooses the next point. Each energy is then a single point with a search for lower electronic states, magnetic ones included. The values in HSE06-D3(BJ), optB88-vdW and rev-vdW-DF2 are such single points on r²SCAN+rVV10's structures, and not those methods' own minima or saddles. ωB97M-V was run only where r²SCAN+rVV10 gives the slab a gap of over 1.2 eV in all the states concerned.", "search_for_poses": "Poses of the whole molecule were proposed by the learned potential PET-MAD-S 1.6.0 and another learned potential, from 208 starts and by brief heating. DFT relaxed 7 of the lowest. The bound state is the lowest that stayed whole, of those and of the reactions' own starts, and a lower one may exist.", "search_for_reactions": "The sorts of reaction were chosen by rule, from the molecule's groups and the face's sites. Each was searched with the potential PET-MAD (PET-MAD-S 1.6, learned from r²SCAN without spin), with D3(BJ) added, from many docked starts at a few sites of each kind and from the lowest poses, by climbing from half-made bonds and by driving them. A second search with a learned potential proposed further paths. DFT followed the likeliest paths of the likeliest sorts, going by their tops and by how firmly their products are held. A product is its own path's, and a lower one may lie at another site. A saddle has a negative curvature in DFT, and was followed down on both sides. No barrier was searched for between the gas, the bound state and a path's own start. A lower path, or another reaction altogether, may exist.", "warnings": "The optimiser's points go through the program's interface for dynamics, which can warn of a trajectory's energy whenever the search jumps to an unrelated structure. A real change of electronic state at a given structure shows against its single point, and is then listed as a doubt.", "states": "All of these are r²SCAN+rVV10's, unless a key names another method. An atom's number is its place in the cell, and a bonded neighbour is any atom within about 1.3 times the sum of the covalent radii, which at a saddle can be a mere contact. Energies count from the surface before the step, with any arriving gas far away. An imaginary wavenumber is from DFT's curvature along a direction that the optimiser's model gave, so its size is a lower limit. A slab's gap and edges are those of the whole thin slab at its k-points, surface states and underside included, so they aren't the material's own. Where a molecule has no bound empty level, its LUMO is a state of its box. The dipole is the whole cell's, and is positive where its positive end is on top. Positions are those of the molecule and the atoms that hold it, with the vacuum along +z."}, "known_errors": ["This method's transition states missed our check against measurements: r²SCAN+rVV10 put 18 of 19, mostly of small molecules on silicon and metals, lower against the gas than experiments do, and was off by 0.38 eV on average (76% of their mean size, or 3.7 decades in a rate at 250 °C), and rev-vdW-DF2 by 0.30 eV (59%). A second check judged r²SCAN+rVV10's mean errors by pass marks that we fixed beforehand. Its measurements are mostly of small molecules, and its desorptions mostly of weakly bound ones, near 200 K. The 55 free-energy barriers to desorption from metals were 22% off, mostly too high, which passes, but is no better than guessing one value for all (rev-vdW-DF2 was 30% off, mostly too low, and misses). Without Au and Ag r²SCAN+rVV10's error is 32%, which would miss. The 31 on bare oxides and graphite were 18% off, which passes (rev-vdW-DF2 was 29% off, and misses). The 20 prefactors of desorption were 1.5 decades off, mostly too high, which only just passes, but is no better than guessing one value for all. The 16 free-energy barriers to a first reaction on metals were 26% off, mostly too low, which misses (rev-vdW-DF2 was 26% off, mostly too low, and misses). The 14 free-energy barriers to a layer's decomposition on metals were 51% off, mostly too high, which misses, and is no better than guessing one value for all (rev-vdW-DF2 was 50% off, and misses). The worst was four times too high, in a perfect layer that left its fragments no free site, and 3 more layers gave no value. The 10 chances that a precursor reacts at a collision were 4.2 decades off, too high in 8, which misses, and is no better than guessing one value for all (rev-vdW-DF2 was 4.0 decades off, too high in 8, and misses). About half of those references are our estimates from the dose that saturates a face, whereas the calculation is for its best site. The 12 chances that H₂ or CH₄ reacts at a collision with a metal were 1.6 decades off, too high in 12, which passes (rev-vdW-DF2 was 1.0 decades off, too high in 10, and passes). The 43 full layers' densities were 27% off, which misses. On metals the outcome was right for 42 of 43 molecules that react on heating, and 18 of 27 that leave whole, which misses. Another 5 of its slowest cases hadn't ended. No rate was checked for a precursor of Mo, Ru or Hf, on a native oxide, or for any precursor on a layer.", "In r²SCAN+rVV10, 39 bound states moved by 0.02 eV on average (1% of the binding), and by 0.2 eV at most. The tops of 34 fastest reactions moved by 0.11 eV (11% of the barrier): four were lower by 0.1 to 0.5 eV, and three were higher, the worst by 0.8 and 1.2 eV. Once a slower reaction's top fell by 0.5 eV, which made it the fastest. Both searches share their potentials and their rules for sites, so they can miss the same path.", "Outside the rates, energies are electronic ones, extrapolated to no smearing, with no zero-point, thermal or entropy terms and no spin–orbit coupling. They hold for this slab and coverage, and the slab's size wasn't varied for this case.", "The face is one ideal slab, without steps, defects or impurities other than any that its description names, and it carries one such molecule in each cell.", "These are calculated steps on ideal slabs, and no forecast of whether or where a film grows, even where the methods agree. A rule that we built on such steps called 22 of 50 published cases of selective deposition rightly (44%), where always saying “no selectivity” gets 25."], "doubts": ["A real native oxide is disordered, can have Cu(II) at its top, and has the metal beneath it. This slab has none of those, and no Cu that lacks a bond.", "Some of these results are doubtful; see the notes after them."], "binding": {"value": {"quantity": "adsorption energy, which is negative where it binds. With its sign turned it's the barrier to desorption, if none lies in the way of adsorption", "eV": {"r²SCAN+rVV10": -2.02, "HSE06-D3(BJ)": -2.29, "optB88-vdW": -1.76, "rev-vdW-DF2": -1.57}, "agreement": "The slab's 4 methods with dispersion agree on the sign, and span 0.72 eV, or 36% of r²SCAN+rVV10's value."}, "relaxed_poses_above_the_lowest_in_r²SCAN+rVV10_eV": "0.00 (it reacted), 0.98 (it reacted), 1.03, 1.21, 1.26, 1.32, 1.39. These are the relaxations' own energies, before any search for a lower magnetic state.", "held_by": "1 bond between its Hf and the face's O, 1 bond between its I and the face's Cu and 1 hydrogen bond between its I and the face's H", "shortest_distances_Å": {"its Hf to the face's O": 1.92, "its I to the face's Cu": 2.54, "its I to the face's H": 2.64}, "its_most_stretched_bond": "Hf–I, by 13%", "states": {"the surface alone": {"bonded_neighbours_Å": {"Cu92": "O79 1.84, O100 1.85", "O100": "H116 0.97, Cu84 1.85, Cu92 1.85"}, "bader_charges_e": {"Cu92": 0.59, "O100": -1.16}, "gap_eV": {"r²SCAN+rVV10": 1.15, "HSE06-D3(BJ)": 2.39}, "band_edges_from_the_vacuum_eV": {"r²SCAN+rVV10": {"highest_filled": -4.15, "lowest_empty": -3.0}, "HSE06-D3(BJ)": {"highest_filled": -4.9, "lowest_empty": -2.5}}, "dipole_e_Å": 0.01}, "the free molecule": {"bonded_neighbours_Å": {"Hf121": "I124 2.66, I123 2.66, I125 2.66, I122 2.66", "I124": "Hf121 2.66"}, "bader_charges_e": {"Hf121": 2.0, "I124": -0.5}, "homo_lumo_gap_eV": {"r²SCAN+rVV10": 3.94, "HSE06-D3(BJ)": 4.58}}, "the bound molecule": {"bonded_neighbours_Å": {"Cu92": "O79 1.96, Cu84 2.45, Cu68 2.51, Cu60 2.61, Cu83 2.72, I124 2.54", "O100": "H116 1.00, Hf121 1.92, Cu84 2.07", "Hf121": "O100 1.92, I125 2.70, I122 2.75, I123 2.79, I124 3.01", "I124": "Cu92 2.54, Hf121 3.01"}, "bader_charges_e": {"Cu92": 0.36, "O100": -1.28, "Hf121": 2.21, "I124": -0.5, "sum over the atoms from the gas": 0.04}, "gap_eV": {"r²SCAN+rVV10": 0.56, "HSE06-D3(BJ)": 1.54}, "dipole_e_Å": -0.66}}, "vibrations": {"method": "r²SCAN+rVV10, harmonic, with imaginary wavenumbers written as negative", "moving_atoms": "HHfI4O", "zero_point_energy_less_the_reactants_eV": -0.01, "wavenumbers_per_cm": [3028, 1022, 727, 664, 286, 212, 196, 165, 156, 109, 99, 79, 73, 65, 51, 39, 38, 33, 28, 17, 15]}, "positions_Å": "Cu60 7.29 2.98 11.97; Cu68 4.47 2.99 11.95; O79 6.02 -0.02 12.95; Cu83 3.08 1.42 13.94; Cu84 5.74 4.21 13.72; Cu92 5.77 1.76 13.70; O100 6.44 4.82 15.57; H116 7.29 5.34 15.45; Hf121 5.50 4.24 17.14; I122 2.94 3.22 17.02; I123 4.68 6.84 17.74; I124 6.38 1.53 16.16; I125 7.07 3.90 19.31"}, "reactions": [{"sort": "scission of its Hf–I bond", "equation": "HfI₄ → HfI₃* + I*, with one of the face's OH pulled off it and onto the Hf in the product's settled form", "outcome": "All the structures that it had calculated, on any proposed path, were then linked to their near neighbours. The top that is given is the highest structure on the lowest such chain from the whole molecule to a product of this sort, perhaps at another site. That product lies at about -2.2 eV in r²SCAN+rVV10, but the products that are given are the first search's. Any doubts or notes on a saddle or a path are the first search's. The product has a lower form, which a learned potential found and DFT relaxed, and the way to it wasn't calculated. The reaction energy is that form's.", "doubts": ["Its top is the highest structure on the lowest way through all that DFT's search calculated, and may be no true saddle.", "Some of these results are doubtful; see the notes after them."], "values": [{"quantity": "barrier, from the bound molecule to the approximate top", "eV": {"r²SCAN+rVV10": 0.08, "HSE06-D3(BJ)": 0.04, "optB88-vdW": 0.05, "rev-vdW-DF2": 0.05}, "agreement": "The slab's 4 methods with dispersion span 0.04 eV, about a value near zero."}, {"quantity": "energy of the approximate top, from the reactants apart", "eV": {"r²SCAN+rVV10": -1.93, "HSE06-D3(BJ)": -2.25, "optB88-vdW": -1.7, "rev-vdW-DF2": -1.51}, "agreement": "The slab's 4 methods with dispersion agree on the sign, and span 0.74 eV, or 38% of r²SCAN+rVV10's value."}, {"quantity": "reaction energy with all the products on the surface, from the reactants apart", "eV": {"r²SCAN+rVV10": -2.87, "HSE06-D3(BJ)": -3.33, "optB88-vdW": -2.54, "rev-vdW-DF2": -2.35}, "agreement": "The slab's 4 methods with dispersion agree on the sign, and span 0.98 eV, or 34% of r²SCAN+rVV10's value."}], "notes": ["Where two minima follow each other on the path, the saddle between them wasn't located. They can differ in conformation or in bonding.", "In the potential, 1 of the 16 paths that were found reached the product with no saddle."], "states": [{"state": "the approximate top", "lengths_Å": {"Hf121–O100": 1.9, "I124–Cu92": 2.48, "Hf121–I124": 3.4, "O100–Cu92": 4.14}, "bonded_neighbours_Å": {"Cu92": "O79 1.95, Cu84 2.42, Cu68 2.50, Cu60 2.58, Cu83 2.68, I124 2.48", "O100": "H116 1.01, Hf121 1.90", "Hf121": "O100 1.90, I125 2.69, I122 2.72, I123 2.74, I124 3.40", "I124": "Cu92 2.48, Hf121 3.40"}, "bader_charges_e": {"Cu92": 0.35, "O100": -1.28, "Hf121": 2.2, "I124": -0.47}, "gap_eV": {"r²SCAN+rVV10": 0.77, "HSE06-D3(BJ)": 1.79}, "dipole_e_Å": -0.46}, {"state": "the settled product", "bonded_neighbours_Å": {"Cu92": "O79 1.90, I124 2.46, Cu84 2.51, Cu68 2.64, Cu60 2.66", "O100": "H116 0.99, Hf121 1.88", "Hf121": "O100 1.88, O98 2.24, I125 2.72, I123 2.78, I122 2.80", "I124": "Cu92 2.46, Cu84 2.48"}, "bader_charges_e": {"Cu92": 0.4, "O100": -1.25, "Hf121": 2.31, "I124": -0.34}, "gap_eV": {"r²SCAN+rVV10": 1.08, "HSE06-D3(BJ)": 2.26}, "dipole_e_Å": -0.86}], "positions_Å": {"the approximate top": "Cu60 7.32 2.99 11.95; Cu68 4.48 3.01 11.95; O79 6.05 -0.03 12.92; Cu83 3.18 1.46 13.94; Cu84 5.78 4.17 13.83; Cu92 5.83 1.76 13.65; O100 6.22 5.34 15.69; H116 7.17 5.61 15.50; Hf121 5.32 4.89 17.30; I122 3.03 3.42 17.15; I123 4.27 7.36 17.84; I124 6.62 2.03 15.99; I125 7.01 4.49 19.35", "the settled product": "Cu60 7.42 3.01 11.92; Cu68 4.51 2.99 11.87; O79 5.96 -0.01 12.95; Cu84 5.89 4.24 13.74; Cu92 5.93 1.73 13.72; O98 6.58 9.02 15.10; O100 6.69 6.48 16.52; H116 7.47 6.12 16.04; Hf121 6.33 8.20 17.17; I122 3.68 9.01 16.71; I123 8.79 9.48 17.42; I124 6.00 2.94 15.86; I125 5.96 7.75 19.82"}, "notes_on_the_results": {"doubts": ["Hf121–I124 parted between intermediate 1 and the path's end, where no saddle was located, so the saddles given are those of other parts of the step."]}}, {"sort": "exchange of its I with the face's O–H", "equation": "O–H* + HfI₄ → O–HfI₃* + HI", "reacting_bonds": {"where_the_path's_search_began": "at an OH bonded to two Cu, with that group's own hydrogen, from a start that also touches an OH bonded to two Cu", "bonds_to_form": ["H119–I122", "Hf121–O103"], "bonds_to_break": ["O103–H119"], "pairs_that_the_search_drew_together": ["Hf121–O100"], "bonds_free_to_break_or_stay": ["Hf121–I122"]}, "outcome": "One saddle was found on the path. The product has a lower form, which a learned potential found and DFT relaxed, and the way to it wasn't calculated.", "values": [{"quantity": "barrier, from the bound molecule to the highest saddle", "eV": {"r²SCAN+rVV10": 1.08, "HSE06-D3(BJ)": 1.32, "optB88-vdW": 1.09, "rev-vdW-DF2": 1.06}, "agreement": "The slab's 4 methods with dispersion span 0.26 eV, or 24% of r²SCAN+rVV10's value."}, {"quantity": "energy of the highest saddle, from the reactants apart", "eV": {"r²SCAN+rVV10": -0.94, "HSE06-D3(BJ)": -0.97, "optB88-vdW": -0.67, "rev-vdW-DF2": -0.5}, "agreement": "The slab's 4 methods with dispersion agree on the sign, and span 0.47 eV, or 50% of r²SCAN+rVV10's value."}, {"quantity": "reaction energy with all the products on the surface, from the reactants apart", "eV": {"r²SCAN+rVV10": -1.19, "HSE06-D3(BJ)": -1.26, "optB88-vdW": -0.94, "rev-vdW-DF2": -0.75}, "agreement": "The slab's 4 methods with dispersion agree on the sign, and span 0.51 eV, or 43% of r²SCAN+rVV10's value."}, {"quantity": "reaction energy with the by-product in the gas, from the reactants apart", "eV": {"r²SCAN+rVV10": -0.94, "HSE06-D3(BJ)": -1.01, "optB88-vdW": -0.78, "rev-vdW-DF2": -0.64}, "agreement": "The slab's 4 methods with dispersion agree on the sign, and span 0.37 eV, or 39% of r²SCAN+rVV10's value."}, {"quantity": "the same, with the product in its settled form", "eV": {"r²SCAN+rVV10": -1.15, "HSE06-D3(BJ)": -1.45, "optB88-vdW": -1.01, "rev-vdW-DF2": -0.86}, "agreement": "The slab's 4 methods with dispersion agree on the sign, and span 0.59 eV, or 51% of r²SCAN+rVV10's value."}, {"quantity": "desorption energy of the by-product, which includes the surface's relaxation afterwards, with no barrier searched for", "eV": {"r²SCAN+rVV10": 0.25, "HSE06-D3(BJ)": 0.25, "optB88-vdW": 0.16, "rev-vdW-DF2": 0.11}, "agreement": "The slab's 4 methods with dispersion agree on the sign, and span 0.14 eV, or 56% of r²SCAN+rVV10's value."}], "states": [{"state": "the saddle", "is": "a saddle", "energy_eV": -0.94, "lengths_Å": {"H119–I122": 1.72, "Hf121–O103": 2.01, "O103–H119": 1.58, "Hf121–O100": 2.01, "Hf121–I122": 3.22}, "angles_deg": {"O103–H119–I122": 150, "Hf121–I122–H119": 51, "H119–O103–Hf121": 88, "I122–Hf121–O103": 71}, "imaginary_wavenumber_per_cm": 306, "bonded_neighbours_Å": {"O100": "H116 0.96, Cu92 1.96, Hf121 2.01", "O103": "Cu95 1.86, Cu87 1.87, Hf121 2.01", "H119": "I122 1.72", "Hf121": "O100 2.01, O103 2.01, I125 2.78, I124 2.82, I123 2.92, I122 3.22", "I122": "H119 1.72, Hf121 3.22"}, "bader_charges_e": {"O100": -1.25, "O103": -1.21, "H119": 0.15, "Hf121": 2.35, "I122": -0.19}, "gap_eV": {"r²SCAN+rVV10": 0.49, "HSE06-D3(BJ)": 1.41}, "dipole_e_Å": -0.97, "other_bonds_since_the_reactants": "Cu93–I123 formed, and Cu84–O100 parted"}, {"state": "the path's end", "is": "a minimum", "energy_eV": -1.19, "lengths_Å": {"H119–I122": 1.64, "Hf121–O103": 1.94, "O103–H119": 3.09, "Hf121–O100": 2.03, "Hf121–I122": 3.17}, "bonded_neighbours_Å": {"O100": "H116 0.96, Cu92 1.96, Hf121 2.03", "O103": "Cu95 1.83, Cu87 1.86, Hf121 1.94", "H119": "I122 1.64", "Hf121": "O103 1.94, O100 2.03, I125 2.83, I124 2.84, I123 2.92, I122 3.17", "I122": "H119 1.64, Hf121 3.17"}, "bader_charges_e": {"O100": -1.25, "O103": -1.21, "H119": -0.01, "Hf121": 2.36, "I122": 0.04}, "gap_eV": {"r²SCAN+rVV10": 0.54, "HSE06-D3(BJ)": 1.47}, "dipole_e_Å": -0.92, "other_bonds_since_the_reactants": "Cu84–O100 parted"}, {"state": "the surface after the step", "is": "a minimum", "lengths_Å": {"Hf121–O103": 1.89, "Hf121–O100": 2.11}, "bonded_neighbours_Å": {"O100": "H116 0.96, Cu92 1.93, Hf121 2.11", "O103": "Cu95 1.83, Cu87 1.86, Hf121 1.89", "Hf121": "O103 1.89, O100 2.11, I125 2.75, I124 2.84, I123 2.84"}, "bader_charges_e": {"O100": -1.25, "O103": -1.2, "Hf121": 2.32}, "gap_eV": {"r²SCAN+rVV10": 0.6, "HSE06-D3(BJ)": 1.56}, "band_edges_from_the_vacuum_eV": {"r²SCAN+rVV10": {"highest_filled": -5.26, "lowest_empty": -4.66}, "HSE06-D3(BJ)": {"highest_filled": -6.0, "lowest_empty": -4.45}}, "dipole_e_Å": -0.9, "other_bonds_since_the_reactants": "Cu84–O100 parted"}, {"state": "the settled product", "bonded_neighbours_Å": {"O100": "H116 0.97, Cu92 1.94, Cu84 1.94, Hf121 2.31", "O103": "Cu95 1.84, Cu87 1.85, Hf121 1.89", "Hf121": "O103 1.89, O100 2.31, I125 2.74, I123 2.77, I124 2.83"}, "bader_charges_e": {"O100": -1.25, "O103": -1.2, "Hf121": 2.26}, "gap_eV": {"r²SCAN+rVV10": 1.11, "HSE06-D3(BJ)": 2.32}, "dipole_e_Å": -0.66}]}], "rates": {"about": "Rates are by transition-state theory, from each named method's energies on r²SCAN+rVV10's structures, with a value for each temperature. The spread is the range of the methods' logarithms. rev-vdW-DF2 and optB88-vdW are close kin, so their agreement shows little. Gases are ideal, with their translation, rigid rotation, symmetry number and spin. Calculated vibrations are r²SCAN+rVV10's harmonic ones, of the whole molecule and of the surface's light atoms that it engages. A small imaginary one counts as real, and any under 50 cm⁻¹ is raised to that. Estimated vibrations come from a rule of ours, which turns a gas's rigid motions into soft vibrations and is fitted to calculated ones, so their prefactors are only typical ones. On 919 calculated states, most of them outside that fit, it misses the free energy's thermal part by 12% on average (about 13-fold in a rate at 280 °C), and by far more with bulky ligands, so it's shifted to match a like calculated state where there is one. Every site is taken to cover 0.2 nm², to match the calculated one, to ignore its neighbours and to trap each molecule that strikes it while it's empty. Desorption follows from that by detailed balance. “At once” marks a constant over kT/h, about 10¹³ s⁻¹, where this theory fails and no spread is given. A reaction's rate is how fast an unreacted site is converted for good, if that were its only reaction. A product can fall back until its by-product leaves, or until a further step uses it up, which is assumed to take a second. Only the time that a site spends unreacted is counted, so a rate can exceed that step's. The rate includes the wait for a molecule, so it can't exceed the collisions, and methods that all reach that limit may still differ on the barrier. Tunnelling, other conformers and a weakly bound molecule's free gliding are left out, so the spread isn't the whole error. These are single steps on an ideal face, and not rates of growth.", "celsius": [150, 250, 350, 450], "gas_pressure_Pa": 10, "log10_collisions_with_a_site_per_second": [4.0, 3.9, 3.9, 3.9], "the_whole_molecule": {"vibrations": "calculated", "entropy_of_adsorption_J_per_mol_K_at_250_C_and_1_bar": -194, "desorption": {"log10_prefactor_per_second_at_250_C": 17.9, "arrhenius_activation_energy_eV_at_250_C": {"r²SCAN+rVV10": 1.93, "rev-vdW-DF2": 1.48, "optB88-vdW": 1.67, "HSE06-D3(BJ)": 2.21}, "log10_rate_constant_per_second": {"r²SCAN+rVV10": [-5.2, -0.7, 2.2, 4.4], "rev-vdW-DF2": [0.2, 3.6, 5.9, 7.5], "optB88-vdW": [-2.1, 1.8, 4.3, 6.2], "HSE06-D3(BJ)": [-8.4, -3.4, 0.0, 2.4], "spread": [8.6, 7.0, 5.9, 5.1]}}, "log10_share_of_sites_taken_if_it_did_not_react": {"r²SCAN+rVV10": [0.0, 0.0, 0.0, -0.6], "rev-vdW-DF2": [0.0, -0.2, -2.0, -3.6], "optB88-vdW": [0.0, 0.0, -0.6, -2.3], "HSE06-D3(BJ)": [0.0, 0.0, 0.0, 0.0], "spread": [0.0, 0.2, 2.0, 3.6]}}, "reactions": [{"equation": "HfI₄ → HfI₃* + I*, with one of the face's OH pulled off it and onto the Hf in the product's settled form", "note": "An approximate top stands in for its transition state, so its rate is rough.", "vibrations": "calculated and estimated", "over_its_transition_state_from_the_bound_molecule": {"log10_prefactor_per_second_at_250_C": 12.4, "arrhenius_activation_energy_eV_at_250_C": {"r²SCAN+rVV10": 0.09, "rev-vdW-DF2": 0.06, "optB88-vdW": 0.06, "HSE06-D3(BJ)": 0.05}, "log10_rate_constant_per_second": {"r²SCAN+rVV10": [11.3, 11.5, 11.6, 11.7], "rev-vdW-DF2": [11.7, 11.8, 11.9, 12.0], "optB88-vdW": [11.7, 11.8, 11.9, 12.0], "HSE06-D3(BJ)": [11.8, 11.9, 12.0, 12.0], "spread": [0.5, 0.4, 0.4, 0.3]}}, "log10_reverse_rate_constant_per_second": {"r²SCAN+rVV10": [1.1, 3.3, 4.8, 5.8], "rev-vdW-DF2": [2.2, 4.2, 5.5, 6.5], "optB88-vdW": [2.3, 4.2, 5.6, 6.5], "HSE06-D3(BJ)": [-0.6, 1.9, 3.6, 4.8], "spread": [2.9, 2.3, 2.0, 1.7]}, "log10_chance_that_a_colliding_molecule_reacts_before_it_leaves": {"r²SCAN+rVV10": [0.0, 0.0, 0.0, 0.0], "rev-vdW-DF2": [0.0, 0.0, -0.1, -2.0], "optB88-vdW": [0.0, 0.0, 0.0, -0.8], "HSE06-D3(BJ)": [0.0, 0.0, 0.0, 0.0], "spread": [0.0, 0.0, 0.1, 2.0]}, "log10_rate_per_site_per_second_if_it_were_the_only_reaction": {"r²SCAN+rVV10": [4.0, 3.9, 3.9, 3.9], "rev-vdW-DF2": [4.0, 3.9, 3.8, 1.9], "optB88-vdW": [4.0, 3.9, 3.9, 3.1], "HSE06-D3(BJ)": [4.0, 3.9, 3.9, 3.9], "spread": [0.0, 0.0, 0.1, 2.0]}}, {"equation": "O–H* + HfI₄ → O–HfI₃* + HI", "vibrations": "calculated and estimated", "over_its_transition_state_from_the_bound_molecule": {"log10_prefactor_per_second_at_250_C": 12.4, "log10_rate_constant_per_second": {"r²SCAN+rVV10": [0.1, 2.4, 4.0, 5.2], "rev-vdW-DF2": [0.3, 2.6, 4.2, 5.3], "optB88-vdW": [0.0, 2.3, 4.0, 5.1], "HSE06-D3(BJ)": [-2.8, 0.1, 2.1, 3.5], "spread": [3.1, 2.5, 2.1, 1.8]}}, "log10_rate_per_site_per_second_if_it_were_the_only_reaction": {"r²SCAN+rVV10": [0.1, 2.4, 3.7, 3.8], "rev-vdW-DF2": [0.3, 2.4, 2.2, 1.7], "optB88-vdW": [0.0, 2.3, 3.3, 2.8], "HSE06-D3(BJ)": [-2.8, 0.1, 2.1, 3.3], "spread": [3.1, 2.3, 1.6, 2.1]}}]}, "notes_on_the_results": {"doubts": ["The face has rearranged under the bound molecule, in that 1 of its Cu–O bonds parted. The binding includes that, and no barrier to it was searched for."]}, "run_times": ["placing of the adsorbate's starts, by geometry alone: 2 s on 4 vCPUs (Intel Xeon).", "relaxations with a learned potential, and not DFT, 2 runs (125 atoms): 2 to 22 s each on one shared H100.", "anneals by molecular dynamics, and relaxations with a learned potential, and not DFT, 3 runs (123 to 125 atoms): 35 to 65 s each on one shared H100.", "search for poses with the learned potential PET-MAD-S 1.6.0 and D3 (125 atoms): 627 s on 16 vCPUs (Intel Xeon).", "r²SCAN+rVV10 relaxation, with the learned potential PET-MAD choosing the steps, 15 runs (120 to 125 atoms): 65 to 432 s each on 16 vCPUs (AMD EPYC, Intel Xeon).", "r²SCAN+rVV10 single point, with a search for lower electronic states, 17 runs (120 to 125 atoms): 97 to 1,652 s each on 16 vCPUs (AMD EPYC, Intel Xeon).", "r²SCAN+rVV10 relaxation of a molecule in the DFT code, with the learned potential PET-MAD choosing the steps, 2 runs (2 to 5 atoms): 15 to 18 s each on 8 vCPUs (AMD EPYC).", "r²SCAN+rVV10 single point of a molecule in the DFT code, with a search for lower electronic states, 2 runs (2 to 5 atoms): 15 to 34 s each on 8 vCPUs (AMD EPYC).", "search for the step's paths with the learned potential PET-MAD and D3(BJ), 2 runs (125 atoms): 2,422 to 3,451 s each on 32 vCPUs (Intel Xeon).", "first guesses at the step's saddles with the learned potential PET-MAD and D3(BJ), 2 runs (125 atoms): 211 to 315 s each on 16 vCPUs (Intel Xeon).", "searches for saddles and their ends with a learned potential, and not DFT, 6 runs (125 atoms): 4 to 198 s each on one shared H100.", "turning groups about their bonds, with no energies, 2 runs: 2 to 4 s each on 4 vCPUs (AMD EPYC, Intel Xeon).", "checks of the proposed structures with the learned potential PET-MAD and D3(BJ), 2 runs (125 atoms): 305 to 351 s each on 8 vCPUs (AMD EPYC, Intel Xeon).", "r²SCAN+rVV10 search for saddles and their ends in the DFT code, with the learned potential PET-MAD choosing the steps, 2 runs (125 atoms): 694 to 2,128 s each on 32 vCPUs (AMD EPYC, Intel Xeon).", "rev-vdW-DF2 single point, with a search for lower electronic states, 4 runs (120 to 125 atoms): 45 to 109 s each on 16 vCPUs (AMD EPYC, Intel Xeon).", "optB88-vdW single point, with a search for lower electronic states, 4 runs (120 to 125 atoms): 45 to 103 s each on 16 vCPUs (AMD EPYC, Intel Xeon).", "HSE06-D3(BJ) single point, with a search for lower electronic states, 2 runs (125 atoms): 753 to 900 s each on 16 vCPUs (AMD EPYC, Intel Xeon).", "rev-vdW-DF2 single point of a molecule in the DFT code, with a search for lower electronic states, 2 runs (2 to 5 atoms): 13 to 20 s each on 8 vCPUs (AMD EPYC).", "optB88-vdW single point of a molecule in the DFT code, with a search for lower electronic states, 2 runs (2 to 5 atoms): 13 to 61 s each on 8 vCPUs (AMD EPYC, Intel Xeon).", "HSE06-D3(BJ) single point of a molecule in the DFT code, with a search for lower electronic states (5 atoms): 12 s on one H200.", "HSE06-D3(BJ) single point, with a search for lower electronic states, 2 runs (120 to 123 atoms): 27 to 28 s each on one H100.", "rev-vdW-DF2 single points on 4 structures in the DFT code, with a search for lower electronic states, 2 runs (125 atoms): 840 to 1,282 s each on 16 vCPUs (Intel Xeon).", "optB88-vdW single points on 4 structures in the DFT code, with a search for lower electronic states, 2 runs (125 atoms): 372 to 1,256 s each on 16 vCPUs (AMD EPYC, Intel Xeon).", "HSE06-D3(BJ) single points on 4 structures in the DFT code, with a search for lower electronic states, 2 runs (125 atoms): 103 to 109 s each on one H100.", "HSE06-D3(BJ) single point of a molecule in the DFT code, with a search for lower electronic states (2 atoms): 14 s on 8 vCPUs (AMD EPYC).", "r²SCAN+rVV10 force constants by finite differences in the DFT code, 6 runs (120 to 125 atoms): 290 to 1,555 s each on 16 vCPUs (AMD EPYC, Intel Xeon).", "r²SCAN+rVV10 force constants by finite differences in the DFT code (5 atoms): 134 s on 8 vCPUs (AMD EPYC)."]}